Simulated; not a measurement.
{"formula": "Th3P4", "space_group": "I-43d", "property": "electronic permittivity and Born charges", "method": {"name": "HSE06 perturbation theory, with the ions held, on the structure from r²SCAN", "program": "dft", "known_error": "In our tests of HSE06 on 19 crystals without moments, the electronic permittivity was typically 2% from the measured one, and at worst 35% too low."}, "notes": ["The indices and the reflectance, at normal incidence, hold well below the gap and above the vibrations, and the polarisability is by Clausius and Mossotti's relation.", "Tensors have x along a and y in the plane of a and b, and a Born tensor is that of the atom at its site's listed position, with a row for each direction of the field.", "The structure's stability wasn't tested in HSE06.", "The values leave out spin–orbit coupling.", "The remaining notes are on the crystal's structure and ground state.", "With spin–orbit coupling a gap in r²SCAN is usually too narrow, so it needn't be nearer the real one than the gap without."], "caution": "Some of these results are doubtful; see the notes after them.", "structure": {"cell": {"a": 8.674}, "sites": [["Th", "12a", 0.375, 0, 0.25], ["P", "16c", 0.078, 0.078, 0.078]], "relaxed_in": "r²SCAN", "starting_structure": "a measured one from the Crystallography Open Database"}, "values": {"electronic_permittivity": 17.6, "refractive_index": 4.2, "principal_refractive_indices": [4.196, 4.196, 4.196], "birefringence": 0.0, "reflectance_below_the_gap": 0.378, "electronic_polarisability_Å3_per_formula_unit": 33.0, "electronic_permittivity_tensor": [[17.6, 0, 0], [0, 17.6, 0], [0, 0, 17.6]], "born_charges_e": [{"site": "Th", "mean": 5.15, "tensor": [[5.25, 0, 0], [0, 5.1, -0.33], [0, 0.33, 5.1]]}, {"site": "P", "mean": -3.86, "tensor": [[-3.86, -0.45, -0.05], [-0.05, -3.86, -0.45], [-0.45, -0.05, -3.86]]}]}, "ground_state": {"method": "r²SCAN", "program": "dft", "energy_above_hull_meV_per_atom": 0, "magnetic_order": "none"}, "notes_on_the_results": {"notes": ["Where the gap without exact exchange is narrow or closed, as it is here, HSE06's electronic permittivity can be far off.", "The remaining notes are on the crystal's structure and ground state.", "At its size, the gap in r²SCAN is typically 20 to 40% too narrow, by our tests, and can be under half the real one."]}, "run_times": {"this_property": ["HSE06 single point (14 atoms, 3×3×3 k-mesh): 19 s on 16 vCPUs (AMD EPYC).", "HSE06 DFPT permittivity and Born charges with their ground state (14 atoms, 3×3×3 k-mesh, 4×4×4 k-mesh for the field's response in a reduced basis, 8×8×8 k-mesh for the sum of the electric susceptibility, 2×2×2 k-mesh for the exact exchange in that response): 10 min on 32 vCPUs (AMD EPYC).", "Together these used 5.6 vCPU-hours."]}}